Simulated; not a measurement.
{"formula": "Y3Pd2In2", "space_group": "Cmmm", "property": "plasma frequency and Fermi velocity", "method": {"name": "r²SCAN", "program": "The DFT code and BoltzTraP2 26.3.1", "known_error": "In our tests on 28 metals, its plasma frequencies missed the measured ones by 13% in the median and were mostly too high, most of all in the magnets Fe and FeSn, at 1.7 and 2.6 times the measured."}, "notes": ["BoltzTraP2 interpolated the bands from 550 irreducible k-points. The sums over the Fermi surface are at 300 K, without spin–orbit coupling. The plasma frequency is Drude's, unscreened. All electrons are taken to have one mean free path λ, which isn't calculated. Correlations that make electrons heavier are left out.", "These are the figures of the magnetic order that is given, and can change much with that order."], "caution": "The crystal's structure or ground state is in some doubt; see the notes after the results.", "structure": {"cell": {"a": 3.998, "b": 22.638, "c": 3.678}, "sites": [["Y", "2a", 0, 0, 0], ["Y", "4i", 0, 0.1701, 0], ["Pd", "4j", 0, 0.2905, 0.5], ["In", "4j", 0, 0.4163, 0.5]], "relaxed_in": "r²SCAN", "starting_structure": "a calculated one from the Alexandria database"}, "values": {"plasma_frequency_eV": 3.75, "rms_fermi_velocity_1e5_m_per_s": 5.09, "resistivity_times_mean_free_path_1e-16_ohm_m2": 19.5, "lowest_plasma_frequency_eV": 2.81, "highest_plasma_frequency_eV": 4.43, "resistivity_times_mean_free_path_along_best_axis_1e-16_ohm_m2": 14.3, "resistivity_times_mean_free_path_along_worst_axis_1e-16_ohm_m2": 30.1, "spin_polarisation_of_current_percent": -9}, "ground_state": {"method": "r²SCAN", "program": "dft", "energy_above_hull_meV_per_atom": 51, "magnetic_order": "ferromagnetic", "kind_of_order_is_decided_in_this_method": false}, "notes_on_the_results": {"notes": ["The plasma frequency is 4.43 eV along a, 3.82 along c and 2.81 along b, with a root mean square of 3.75.", "The resistivity times λ is 14.3 × 10⁻¹⁶ Ω m² along a, 19.7 along c and 30.1 along b, with a harmonic mean of 19.5.", "The mean plasma frequency is 2.53 eV for the majority spin and 2.76 eV for the minority spin, which add in squares. In these sums the two spins have 0.25 and 0.25 states per eV and atom, with root-mean-square velocities of 4.88 and 5.29 × 10⁵ m/s. With one relaxation time, the current's spin polarisation is 9%, in favour of the minority spin.", "The remaining notes are on the crystal's structure and ground state.", "The magnetic order is undecided, since the lowest states are too close to rank with confidence. DFT often gives a metal weak moments that the real one lacks, so this one's may not be real."]}, "run_times": {"this_property": ["r²SCAN single point with band energies, 5 runs (7 atoms, 640 k-points, spin-polarised): from 16 s (bands at 320 k-points) to 28 s (bands at 550 k-points) on 16 vCPUs (AMD EPYC), summing to 1.9 min.", "BoltzTraP2, band interpolation and Boltzmann transport, 3 runs (7 atoms, 14 bands): from 10 s (96 irreducible k-points) to 11 s (224 irreducible k-points) on 4 vCPUs (AMD EPYC), summing to 31 s.", "Together these used 33 vCPU-minutes."]}}